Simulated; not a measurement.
{"formula": "Cs6HF5", "space_group": "C2/m", "property": "orbital make-up of the electronic states", "method": {"name": "r²SCAN+rVV10, with Löwdin's projections of the states", "program": "our DFT code", "known_error": "In our tests on 61 crystals, our DFT code and VASP agreed within 0.05 eV on a centre and 1 point on a share nine times in ten, but another choice of orbitals often changes a share by 10 to 60% of itself, and typically moves a centre by 0.1 eV, or by 0.3 for an early metal's d and 0.7 for a metal's p."}, "notes": ["Our DFT code projects the states on free atoms' orbitals, made orthogonal by Löwdin's method, and our own script averages over energy, so counts and shares are approximate.", "A shell's centre is the mean energy of the middle 80% of its filled states, over all its element's atoms, and its marks are the means around their 10% and 90% points. Its count includes its share of the bonds, so a formally empty shell has one too.", "What a shell has below the lowest energy that is counted, as in the 2s bands of N, O and F, is left out, so its count can be short.", "Energies are from the valence-band top, and states are counted down to −12 eV, or −17 for Cs 5p. A shell may have gaps between its marks, so its centre is a mean and needn't be a level. Weight in a distant band can pull a mark far out, and the centre too.", "The shares of the highest filled and the lowest empty state are means over any states that are degenerate with them. Those within 0.3 eV can differ, since a flatter band nearby can outweigh that state.", "The empty d shell of Cs isn't projected on, so the other atoms' shares take in part of that weight.", "These states are calculated without spin–orbit coupling, which would split Cs 5p.", "The remaining notes are on the crystal's structure and ground state.", "The gap in r²SCAN+rVV10 is typically 20 to 30% too narrow, by our tests."], "caution": "Some of these results are doubtful; see the notes after them.", "values": {"filled_shells": {"Cs 5p": {"electrons_per_atom": 5.9, "centre_eV": -7.8, "lower_mark_eV": -8.3, "upper_mark_eV": -7.1}, "H 1s": {"electrons_per_atom": 1.6, "centre_eV": -0.04, "lower_mark_eV": -1.1, "upper_mark_eV": 0.0}, "F 2p": {"electrons_per_atom": 5.8, "centre_eV": -2.94, "lower_mark_eV": -3.5, "upper_mark_eV": -2.6}}, "shares_within_0.3_eV_of_the_valence_band_top_percent": {"H 1s": 77, "F 2p": 2, "the rest": 21}, "shares_within_0.3_eV_of_the_conduction_band_bottom_percent": {"the rest": 100}, "shares_of_the_highest_filled_state_percent": {"H 1s": 77, "F 2p": 2, "the rest": 22}, "shares_of_the_lowest_empty_state_percent": {"the rest": 100}}, "structure": {"cell": {"a": 7.337, "b": 12.713, "c": 7.336, "beta": 109.48}, "sites": [["Cs", "4i", 0.2555, 0, 0.7454], ["Cs", "8j", 0.2451, 0.3298, 0.7469], ["H", "2a", 0, 0, 0], ["F", "2d", 0, 0.5, 0.5], ["F", "4g", 0, 0.3327, 0], ["F", "4h", 0, 0.1645, 0.5]], "relaxed_in": "r²SCAN+rVV10", "starting_structure": "a calculated one from the Alexandria database"}, "ground_state": {"method": "r²SCAN+rVV10", "program": "our DFT code", "energy_above_hull_meV_per_atom": 4, "magnetic_order": "none"}, "notes_on_the_results": {"notes": ["The highest energy at which Cs 5p holds most of the states is −7.31 eV, and the next band begins 4.05 eV above that.", "The rest of the states lies in shells that aren't named, such as most elements' outer s, or in no orbital, as between the atoms. At the conduction-band bottom it is so large that the named shells are a poor description. Most metals' empty p shells aren't projected on, so their neighbours' counts and shares take in part of that weight."]}, "run_times": {"this_property": ["Our DFT code, r²SCAN+rVV10 single point with density of states (12 atoms, 4×4×4 k-mesh, 648-point k-mesh for the density of states): 18 s on 16 vCPUs (AMD EPYC)."]}}